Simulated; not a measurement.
{"formula": "YAl3", "space_group": "R-3m", "property": "orbital make-up of the electronic states", "method": {"name": "r²SCAN, with Löwdin's projections of the states", "program": "our DFT code", "known_error": "In our tests on 61 crystals, our DFT code and VASP agreed within 0.05 eV on a centre and 1 point on a share nine times in ten, but another choice of orbitals often changes a share by 10 to 60% of itself, and typically moves a centre by 0.1 eV, or by 0.3 for an early metal's d and 0.7 for a metal's p."}, "notes": ["Our DFT code projects the states on free atoms' orbitals, made orthogonal by Löwdin's method, and our own script averages over energy, so counts and shares are approximate.", "A shell's centre is the mean energy of the middle 80% of its filled states, over all its element's atoms, and its marks are the means around their 10% and 90% points. Its count includes its share of the bonds, so a formally empty shell has one too.", "Energies are from the Fermi level, and states are counted down to −17 eV. A shell may have gaps between its marks, so its centre is a mean and needn't be a level. Weight in a distant band can pull a mark far out, and the centre too.", "Densities of states are of both spins, and are converged to about 5%, except beside narrow peaks and in dips. Those at the Fermi level are averaged over about 0.1 eV, so beside a steep edge they take in its tail.", "The rest of the states lies in shells that aren't named, such as most elements' outer s, or in no orbital, as between the atoms. Most metals' empty p shells aren't projected on, so their neighbours' counts and shares take in part of that weight.", "The d shell of Y is wide enough to take in part of the neighbours' states, so its weight in the filled states and at the Fermi level can be too high.", "The remaining notes are on the crystal's structure and ground state.", "A real form can lie above another if it is made at high pressure or temperature. DFT can also misrank two forms, as r²SCAN puts rutile above anatase, and hcp Co above bcc."], "caution": "The crystal's structure or ground state is in some doubt; see the notes after the results.", "structure": {"cell": {"a": 6.199, "c": 20.994}, "sites": [["Y", "3a", 0, 0, 0], ["Y", "6c", 0, 0, 0.2173], ["Al", "9e", 0.5, 0, 0], ["Al", "18h", 0.1448, 0.8552, 0.5566]], "relaxed_in": "r²SCAN", "starting_structure": "a calculated one from the Materials Project"}, "values": {"filled_shells": {"Y 4d": {"electrons_per_atom": 2.5, "centre_eV": -2.23, "lower_mark_eV": -5.3, "upper_mark_eV": -0.5}, "Al 3p": {"electrons_per_atom": 2.1, "centre_eV": -3.19, "lower_mark_eV": -7.2, "upper_mark_eV": -0.8}}, "states_at_the_fermi_level_per_eV_per_atom": 0.31, "mean_states_per_eV_per_atom_in_ranges_from_the_fermi_level": {"−1.5 to 0 eV": 0.43, "−0.3 to 0 eV": 0.36, "0 to 0.3 eV": 0.26, "0 to 1.5 eV": 0.32}, "shares_at_the_fermi_level_percent": {"Al 3p": 50, "Y 4d": 34, "the rest": 16}, "states_at_the_fermi_level_per_eV_per_atom_of_its_element": {"Y 4d": 0.43, "Al 3p": 0.21}}, "ground_state": {"method": "r²SCAN", "program": "our DFT code", "energy_above_hull_meV_per_atom": 8, "magnetic_order": "none"}, "notes_on_the_results": {"notes": ["Within 1.5 eV of the Fermi level the density of states, per eV and atom and averaged over about 0.1 eV, is highest (0.69) at the lower end of that range. Within 1.5 eV of the Fermi level it is lowest (0.17) at +0.60 eV.", "The remaining notes are on the crystal's structure and ground state.", "The crystal lies 8 meV per atom above another structure of this formula, one from the Materials Project in space group P6_3/mmc."]}, "run_times": {"this_property": ["Our DFT code, r²SCAN single point with density of states (12 atoms, 7×7×7 k-mesh, 13×13×13 k-mesh for the density of states): 15 s on 16 vCPUs (AMD EPYC)."]}}